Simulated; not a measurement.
{"formula": "BaRh(SO4)2", "space_group": "P-1", "property": "effective masses", "method": {"name": "r²SCAN without spin–orbit coupling or phonons, as the bare bands' conductivity masses, averaged over each edge's carriers at 300 K", "program": "The DFT code and BoltzTraP2 26.3.1"}, "notes": ["A carrier's mass is the harmonic mean over directions.", "The distance to the next band is the least at one k-point, among the states within 0.1 eV of the edge.", "The moments are held in their order, which a real crystal may have lost at 300 K. Another order, even of nearly the same energy, can halve or double a heavy mass.", "Values are capped at 50 mₑ. A heavier mass is only rough, and the interpolation's noise can make it far too light.", "The remaining notes are on the crystal's structure and ground state.", "r²SCAN can choose the wrong magnetic order, or give one to a crystal that really has none."], "caution": "Some of these results are doubtful; see the notes after them.", "values": {"electron_mass_mₑ": 22, "electron_masses_by_direction_mₑ": {"at 15° from the normal to the bc plane": 13, "at 9° from b": 22, "at 14° from c": "over 50"}, "electron_density_of_states_mass_mₑ": 14, "effective_density_of_conduction_states_at_300_K_per_cm3": 1.3e+21, "distance_to_the_next_conduction_band_of_its_spin_eV": 0.08, "hole_mass_mₑ": 18, "hole_masses_by_direction_mₑ": {"at 5° from a": 7.5, "at 10° from the normal to the ac plane": 44, "at 3° from the normal to the ab plane": "over 50"}, "hole_density_of_states_mass_mₑ": 11, "effective_density_of_valence_states_at_300_K_per_cm3": 9e+20, "distance_to_the_next_valence_band_of_its_spin_eV": 0.1}, "structure": {"cell": {"a": 4.746, "b": 4.884, "c": 8.004, "alpha": 81.23, "beta": 85.88, "gamma": 67.66}, "sites": [["Ba", "1a", 0, 0, 0], ["Rh", "1b", 0, 0, 0.5], ["S", "2i", 0.3903, 0.3732, 0.2842], ["O", "2i", 0.2394, 0.2736, 0.4336], ["O", "2i", 0.2716, 0.8078, 0.7097], ["O", "2i", 0.2906, 0.334, 0.1208], ["O", "2i", 0.3355, 0.6912, 0.2837]], "relaxed_in": "r²SCAN", "starting_structure": "a calculated one from the Alexandria database"}, "ground_state": {"method": "r²SCAN", "program": "dft", "energy_above_hull_meV_per_atom": 74, "magnetic_order": "antiferromagnetic"}, "notes_on_the_results": {"notes": ["Electrons: 13.1 mₑ at 15° from the normal to the bc plane, 22.1 at 9° from b and 56 at 14° from c, with a harmonic mean of 21.5. Their density-of-states mass, with all bands and valleys, is 13.7 mₑ. At the edge's own wavevector, the next band of its spin lies 0.25 eV higher. Among the states within 0.1 eV of the edge, that vertical distance falls to about 0.08 eV.", "Holes: 7.51 mₑ at 5° from a, 44.2 at 10° from the normal to the ac plane and 87 at 3° from the normal to the ab plane, with a harmonic mean of 17.9. Their density-of-states mass, with all bands and valleys, is 10.9 mₑ. At the edge's own wavevector, the next band of its spin lies 0.24 eV lower. Among the states within 0.1 eV of the edge, that vertical distance falls to about 0.10 eV.", "The gap of these bands, 1.84 eV, is well under HSE06's, 3.59, so their edges may be other states than the real ones, or have other shapes.", "The magnetic cell is twice as large as the crystal's primitive cell. That folds the bands, so the next band can be the same one, brought from another wavevector.", "The remaining notes are on the crystal's structure and ground state.", "The crystal's relaxation began in space group C2/m with 12 atoms in the primitive cell, and didn't keep that symmetry.", "Without a U, the gap in r²SCAN of a compound with moments on an open d shell can be several times too narrow.", "The ground state leaves out spin–orbit coupling, which is strong on Rh, and can change or remove the moments, and with them the order and any gap."], "on_the_method": {"known_error": "We have no test on magnets or on bands as narrow as its electrons' and holes', whose masses depend strongly on the functional, and whose real carriers often hop as small polarons."}}, "run_times": {"this_property": ["r²SCAN single point with band energies, 4 runs (24 atoms, 128 k-points, spin-polarised): from 1.7 min (bands at 82 k-points) to 3.2 min (bands at 320 k-points) on 16 vCPUs (Intel Xeon), summing to 9.8 min.", "BoltzTraP2, band interpolation and Boltzmann transport (24 atoms, 14 bands, 351 irreducible k-points): 7 s on 4 vCPUs (AMD EPYC).", "Together these used 2.6 vCPU-hours."]}}